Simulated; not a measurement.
{"formula": "AgIn2Po3At", "space_group": "Cm", "property": "electric field gradients and quadrupole couplings", "method": {"name": "r²SCAN+rVV10", "program": "dft", "known_error": "In our tests on 74 crystals, 83 quadrupole couplings of various elements lay typically 10% from the measured ones, and within 25% four times in five, though small ones can be far off."}, "notes": ["The gradients are for atoms at rest. Vzz is the tensor's principal value of largest size. A coupling is the size of eQVzz/h, for the isotope's tabulated quadrupole moment Q (Stone, IAEA, INDC(NDS)-0833, 2021). A site's number counts its element's sites in the structure's order.", "Spin–orbit coupling is left out, which can move the gradients at and beside In, Po and At. In our tests it moved some heavy elements' by next to nothing, and Bi's in Bi₂Se₃ by over half.", "The remaining notes are on the crystal's structure and ground state.", "Nearly all the compounds of At and Po from which the hull is built are copies of like elements' compounds, so a missing competing phase is likelier than usual.", "Spin–orbit coupling, left out unless a result names it, is strong in At. In our r²SCAN tests it raised four astatides' formation energies by 0.2 eV per At atom, lowered KAtF₄'s by as much, and narrowed the astatides' gaps by up to 0.9 eV.", "Without spin–orbit coupling, the gap in r²SCAN+rVV10 of a compound of Pb, Bi or Po can be far wider than the real one, as it is in PbTe and Bi₂Te₃.", "With spin–orbit coupling a gap in r²SCAN+rVV10 is usually too narrow, so it needn't be nearer the real one than the gap without."], "caution": "Some of these results are doubtful; see the notes after them.", "values": {"sites": {"Ag": {"Vzz_1e21_V_per_m2": -4.5, "asymmetry": 0.28}, "In1": {"Vzz_1e21_V_per_m2": -4.89, "asymmetry": 0.52, "Vzz_axis": "at 19° to its shortest bond (to Po)", "isotope": "115In", "quadrupole_coupling_size_MHz": 91.3, "highest_NQR_line_MHz": 14.9}, "In2": {"Vzz_1e21_V_per_m2": 2.53, "asymmetry": 0.99, "isotope": "115In", "quadrupole_coupling_size_MHz": 47.2, "highest_NQR_line_MHz": 7.21}, "Po1": {"Vzz_1e21_V_per_m2": -77.8, "asymmetry": 0.44}, "Po2": {"Vzz_1e21_V_per_m2": -32.4, "asymmetry": 0.45}, "Po3": {"Vzz_1e21_V_per_m2": -53.1, "asymmetry": 0.61}, "At": {"Vzz_1e21_V_per_m2": 104, "asymmetry": 0.67}}}, "structure": {"cell": {"a": 15.025, "b": 4.562, "c": 8.051, "beta": 100.87}, "sites": [["Ag", "2a", 0, 0, 0], ["In", "2a", 0.2505, 0, 0.6907], ["In", "2a", 0.4921, 0, 0.4628], ["Po", "2a", 0.4438, 0, 0.7929], ["Po", "2a", 0.6873, 0, 0.4699], ["Po", "2a", 0.9098, 0, 0.2734], ["At", "2a", 0.1966, 0, 0.0165]], "relaxed_in": "r²SCAN+rVV10", "starting_structure": "a guess, made by putting other elements into another crystal's structure, with its cell estimated from like compounds, by learned potentials and a fit to DFT's volumes"}, "ground_state": {"method": "r²SCAN+rVV10", "program": "dft", "energy_above_hull_meV_per_atom": 38, "magnetic_order": "none"}, "notes_on_the_results": {"notes": ["By Löwdin's projections, In1's p orbital along the axis of Vzz holds 0.59 electrons, and the two across it 0.55 each on average; In2's p orbital along the axis of Vzz holds 0.58 electrons, and the two across it 0.60 each on average. These counts move charge from anions to cations, so they compare only between sites with like neighbours, and to about 0.03 electron. In our tests an imbalance of under 0.2 electron followed the gradient poorly.", "We haven't compared a gradient at Po1, Po2, Po3 and At with measurement, so the known error doesn't cover it.", "Where the asymmetry is near 1, Vzz's sign and axis say little."]}, "run_times": {"this_property": ["r²SCAN+rVV10 single point with electric field gradients (7 atoms, 128 k-points): 56 s on 4 vCPUs (Intel Xeon).", "r²SCAN+rVV10 single point (7 atoms, 128 k-points): 77 s on 4 vCPUs (Intel Xeon).", "Together these used 8.9 vCPU-minutes."]}}